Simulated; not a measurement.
{"formula": "SrHfSi3O9", "space_group": "P-6c2", "property": "point defect", "of": {"defect": "Sr on Hf's site"}, "method": {"name": "r²SCAN supercell at one k-point, searched from several starting structures in PBEsol, corrected for its size, and set against HSE06's band edges", "program": "VASP 6.6.1, with our DFT code for the band edges and the permittivity, and pydefect 0.10.1 for the correction"}, "notes": ["Only the nearest neighbours are listed, so longer bonds may be left out.", "The remaining notes are on the crystal's structure and ground state.", "The gap in r²SCAN is typically 20 to 30% too narrow, by our tests."], "caution": "Some of these results are doubtful; see the notes after them.", "values": {"stable_charges": null, "transition_levels": null}, "structure": {"cell": {"a": 6.622, "c": 10.036}, "sites": [["Sr", "2a", 0, 0, 0], ["Hf", "2c", "1/3", "2/3", 0], ["Si", "6k", 0.4333, 0.052, 0.25], ["O", "6k", 0.419, 0.2912, 0.25], ["O", "12l", 0.0877, 0.394, 0.1157]], "relaxed_in": "r²SCAN", "starting_structure": "a guess, made by putting other elements into another crystal's structure, and relaxing or resizing it with learned potentials"}, "ground_state": {"method": "r²SCAN", "program": "our DFT code", "energy_above_hull_meV_per_atom": 2, "magnetic_order": "none"}, "notes_on_the_results": {"notes": ["Charges from +2 to −2 were calculated, in a supercell of 84 atoms whose images lie 10.0 Å apart. There, at one mean-value k-point, away from Γ, VASP relaxed 14 defect structures with PBEsol, and then, with r²SCAN, the best at each charge that the defect held. A relaxation stops, often at its first step in the second functional, once it is predicted to gain under 4 meV more in the first or 8 meV in the second, and that gain is counted. One that runs out of steps may have up to 50 meV left. The size correction (after Kumagai and Oba) uses a static permittivity of 8.3.", "The band edges are HSE06's, by our DFT code, 6.5 eV apart. Aligned by the mean electrostatic potential, HSE06's valence-band top lies 0.81 eV below r²SCAN's, and its conduction-band bottom 0.33 eV above r²SCAN's, whose gap is 5.40 eV with the supercell's settings. These values leave out spin–orbit coupling, which hardly changes the ground state's gap. Unless it is said below, a deep level stays put while those edges move, so its depth changes by that edge's shift.", "The defect's levels aren't settled, since at a charge of +2 and 0 a run didn't finish or didn't settle.", "The study goes on without counting those runs of the defect, so none of the numbers below is settled. As the Fermi level rises through the gap, the defect's charge goes from 0 to −1, then −2. (0/−1) isn't settled: at a charge of 0, a state that holds its hole may be missing. (−1/−2) lies 2.42 eV above the valence-band top and 4.12 eV below the conduction-band bottom: its hole traps itself on a single O (one with 1 Si and 2 Sr neighbours). That comes from the closed shell's own orbital, counted from the band edge, which avoids the self-interaction that spreads such a carrier. This level moves with that edge, so HSE06's shift is no part of its depth. It isn't known whether the defect can turn positive.", "At a charge of −2, it has 6 O at 2.43 Å, where Hf had 6 O at 2.08 Å. At a charge of −1 the defect has the trapped hole. 82% of its orbital is on one O, with 7% on another O nearby. The first O's bond to Si, of 1.57 Å, lengthens by 0.08 Å, and its 2 bonds to Sr, of 2.42 Å, lengthen by between 0.12 and 0.28 Å.", "Formation energy, not settled: 2.35 eV with the Fermi level in mid-gap (6.22 eV or less at the valence-band top and −4.20 eV at the conduction-band bottom), under the conditions of growth that favour the defect most, with chemical potentials, counted from the elements at 0 K, of −6.19 eV for Sr and −9.46 eV for Hf, in equilibrium with O₂ gas at 1000 K and 1 bar, solid SrHfSi₂O₇ from OQMD and solid SrSiO₃ from the Materials Project. Under the conditions that favour it least, it costs 3.46 eV more. Where the energy is below zero, the defect would form until it had moved the Fermi level. These energies put the crystal 2 meV per atom above its competing phases of other formulas, which is within the functional's error, so it is taken as level with them, which narrows the chemical potentials' range or fixes them.", "At a charge of −1 the defect can capture an electron from the conduction-band bottom, which frees 4.12 eV. Its luminescence isn't settled, since its levels aren't, so these numbers are only for information. The atoms then move, by 3.2 amu^½ Å in mass-weighted distance, and give 1.33 eV to phonons, so the emission peaks at 2.79 eV. Of that relaxation, 0.39 eV is the correction for the cell's size, mostly for the ions' polarisation beyond it. The motion and its forces are only those within the cell. By the forces that set off that motion, the phonons' mean energy is 77 meV, and so the Huang–Rhys factor is 17. That makes the band 0.76 eV wide at half its height in the cold, and 0.80 eV at 300 K. The two states' parabolas cross 1.5 eV up, which is the classical barrier to capture without light. Any error in HSE06's gap passes into these energies.", "At a charge of +2 and 0 at least one starting structure didn't settle, or rearranged the whole cell, and is left out.", "These further numbers aren't settled. A state at a charge of 0 isn't counted, since this method can't put a further, loosely held hole on the same footing as the trapped first one. If it is counted, then by r²SCAN's own states, at +2, +1, 0, −1 and −2, without the trapped one, (0/−1) lies 1.29 eV above the valence-band top."], "on_the_method": {"known_error": "This sort of defect wasn't checked systematically, but donors' levels deeper than 0.1 eV were 0.4 eV from measured ones on average, and anion vacancies' 0.6 eV; formation energies were 0.5 eV off for Schottky and Frenkel pairs, nearly all in halides, and a like calculation of neutral oxygen vacancies was 0.8 eV off."}}, "run_times": {"this_property": ["Our DFT code, r²SCAN single point (28 atoms, 48 k-points): 16 s on 4 vCPUs (Intel Xeon).", "Our DFT code, HSE06 single point with band energies (28 atoms, 18 k-points, bands at 1 k-point): 89 s on 16 vCPUs (Intel Xeon).", "Our DFT code, r²SCAN single point with band energies (28 atoms, 75 k-points, bands at 4 k-points): 23 s on 4 vCPUs (Intel Xeon).", "Our DFT code, r²SCAN DFPT Γ-point phonons, permittivity and Born charges with their ground state (28 atoms, 48 k-points, further k-points of its own for the field's response): 80 s on 16 vCPUs (AMD EPYC).", "pydefect, finite-size charge corrections, 17 runs: 2 to 4 s each on 4 vCPUs (AMD EPYC), summing to 46 s.", "Its runs, timed or not, include those on the perfect crystal, and any on an element, but not those behind its hull of competing phases."]}}